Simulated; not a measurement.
{"formula": "La2CuAu", "space_group": "P2_1/m", "property": "Bader charges", "method": {"name": "r²SCAN, with Bader's analysis of the density", "program": "our DFT code", "known_error": "In our tests on over 100 crystals, our DFT code's and VASP's mean charges of an element differed by 0.01 e in the median, and by about 0.3 e at most, in perchlorates, where our DFT code's match a calculation with all the electrons."}, "notes": ["Sites are numbered by element in the order of the structure's list, and are given only where an element's atoms differ by 0.05 e or more.", "A Bader charge is not an oxidation state: in a salt it's usually smaller, and in an alloy it also counts how the atoms share the space.", "Our own script averages the atoms' charges, and gives any maximum of the density on a bond between two like atoms of a non-metal or metalloid to those atoms.", "Electrons between the atoms, as in an electride, count as an atom's unless the density has a maximum there.", "The values leave out spin–orbit coupling."], "structure": {"cell": {"a": 6.039, "b": 4.703, "c": 7.924, "beta": 109.48}, "sites": [["La", "2e", 0.2236, 0.25, 0.4332], ["La", "2e", 0.2337, 0.25, 0.9317], ["Cu", "2e", 0.6463, 0.25, 0.2896], ["Au", "2e", 0.6601, 0.25, 0.7872]], "relaxed_in": "r²SCAN", "starting_structure": "a calculated one from the Alexandria database"}, "values": {"mean_charges_e": {"La": 1.34, "Cu": -1.03, "Au": -1.66}, "charges_of_unlike_sites_e": {"La1": 1.32, "La2": 1.37}, "mean_basin_volumes_Å3": {"La": 25.0, "Cu": 24.3, "Au": 31.9}}, "ground_state": {"method": "r²SCAN", "program": "our DFT code", "energy_above_hull_meV_per_atom": 18, "magnetic_order": "none"}, "notes_on_the_results": {"notes": ["The remaining notes are on the crystal's structure and ground state.", "Another structure of this formula, one from OQMD in space group Pmn2_1, lies 6 meV per atom below the crystal."]}, "run_times": {"this_property": ["Our DFT code, r²SCAN single point with Bader charges (8 atoms, 420 k-points): 19 s on 16 vCPUs (Intel Xeon)."]}}